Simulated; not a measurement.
{"formula": "Pt3V2S8", "space_group": "Pbam", "property": "band gap", "method": {"name": "HSE06, without phonons or spin–orbit coupling, but for the values that name the coupling", "program": "dft", "known_error": "In our tests on nine compounds of Pd, Pt or Ir without moments, none an oxide, fluoride or chloride, HSE06 missed the measured gap by 0.3 eV on average, either way."}, "notes": ["The change that spin–orbit coupling makes to the gap is from HSE06 made self-consistent with it.", "Coordinates of k are in the reciprocal axes of the conventional cell."], "values": {"band_gap_eV": 0.79, "gap_type": "indirect", "valence_top_at": "Γ", "conduction_bottom_at": "zone-boundary point k = (0, 0, 0.5)", "least_direct_gap_eV": 0.97, "least_direct_gap_at": "Γ", "band_gap_with_spin_orbit_eV": 0.76, "least_direct_gap_with_spin_orbit_eV": 0.97}, "structure": {"cell": {"a": 10.292, "b": 14.273, "c": 3.407}, "sites": [["Pt", "2a", 0, 0, 0], ["Pt", "4g", 0.1333, 0.2739, 0], ["V", "4h", 0.2033, 0.8736, 0.5], ["S", "4g", 0.0412, 0.8413, 0], ["S", "4g", 0.2252, 0.9925, 0], ["S", "4h", 0.0691, 0.3757, 0.5], ["S", "4h", 0.2383, 0.7112, 0.5]], "relaxed_in": "r²SCAN", "starting_structure": "a guess, made by putting other elements into another crystal's structure, and relaxing or resizing it with learned potentials"}, "ground_state": {"method": "r²SCAN", "program": "dft", "energy_above_hull_meV_per_atom": 50, "band_gap_eV": 0.31, "band_gap_with_spin_orbit_eV": 0.29, "magnetic_order": "none"}, "run_times": {"this_property": ["HSE06 single point with band energies (26 atoms, 32 k-points, bands at 5 k-points): 32 s on 32 vCPUs (AMD EPYC).", "HSE06 single point with band energies (26 atoms, 10 k-points, bands at 1 k-point): 20 s on 16 vCPUs (AMD EPYC).", "HSE06 single point (26 atoms, 32 k-points): 41 s on 32 vCPUs (AMD EPYC).", "HSE06+SOC single point with band energies (26 atoms, 10 k-points, bands at 1 k-point): 2.4 min on 32 vCPUs (Intel Xeon).", "Together these used 2.0 vCPU-hours."]}}